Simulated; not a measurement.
{"formula": "CdV2O6", "space_group": "C2/m", "property": "point defect", "of": {"defect": "V on Cd's site"}, "method": {"name": "r²SCAN supercell at one k-point, searched from several starting structures in PBEsol, corrected for its size, and set against HSE06's band edges", "program": "VASP 6.6.1, with our DFT code for the band edges and the permittivity, and pydefect 0.10.1 for the correction"}, "notes": ["Charges from +3 to −1 were calculated, in a supercell of 72 atoms whose images lie 9.9 Å apart. There, at one mean-value k-point, away from Γ, VASP relaxed 26 defect structures with PBEsol, and then, with r²SCAN, the best at each charge that the defect held. A relaxation stops, often at its first step in the second functional, once it is predicted to gain under 4 meV more in the first or 8 meV in the second, and that gain is counted. One that runs out of steps may have up to 50 meV left. The size correction (after Kumagai and Oba) uses a static permittivity of 9 to 27 by axis.", "Where V has a partly filled d or f shell, its levels are less sure, since r²SCAN misplaces such a shell.", "Only the nearest neighbours are listed, so longer bonds may be left out. In such a compound of V, HSE06's gap may be too wide as well as too narrow, and the levels' depths err with it. The edges' error also passes into the formation energies of charged states, and of those with a shallow or localised carrier.", "The remaining notes are on the crystal's structure and ground state.", "In our tests on thirteen oxides of pentavalent V, the gap in r²SCAN was from 13% narrower than the measured one to 30% wider, and more often wider."], "caution": "Some of these results are doubtful; see the notes after them.", "values": {"host_band_gap_eV": 3.69, "stable_charges": [3, 1, 0], "further_charges_may_be_stable": true, "transition_levels": [{"charges": "+3/+1", "above_valence_band_eV": 1.87, "below_conduction_band_eV": 1.82}, {"charges": "+1/0", "above_valence_band_eV": 2.67, "below_conduction_band_eV": 1.02}], "formation_energy_with_fermi_level_at_valence_band_top_eV": {"+3": -5.75, "+2": -3.75, "+1": -2.01, "0": 0.66}, "formation_energy_with_fermi_level_in_mid_gap_eV": -0.21, "growth_for_these_energies": {"favours_the_defect": "most", "chemical_potentials_from_elements_at_0_K_eV": {"V": -4.54, "Cd": -1.49}, "in_equilibrium_with": ["solid Cd₂V₂O₇ from the Materials Project", "solid V₆O₁₃ from the Materials Project"]}, "opposite_growth": {"chemical_potentials_from_elements_at_0_K_eV": {"V": -6.02, "Cd": -2.08}, "in_equilibrium_with": ["O₂ gas at 1000 K and 1 bar", "solid Cd₂V₂O₇ from the Materials Project"], "adds_to_formation_energy_eV": 0.89}, "unpaired_electrons": {"+3": 0, "+1": 2, "0": 3}, "capture_of_a_carrier": {"charge_before": 2, "captures": "electron", "zero_phonon_line_eV": 1.95, "relaxation_energy_eV": 0.99, "mean_phonon_energy_meV": 25, "huang_rhys_factor": 40.4, "classical_barrier_to_nonradiative_capture_eV": 0.23, "emission_peak_if_radiative_eV": 0.96, "emission_width_at_300_K_eV": 0.55}}, "structure": {"cell": {"a": 9.403, "b": 3.538, "c": 6.979, "beta": 112.48}, "sites": [["Cd", "2a", 0, 0, 0], ["V", "4i", 0.1863, 0, 0.6398], ["O", "4i", 0.0298, 0, 0.6976], ["O", "4i", 0.3051, 0, 0.4361], ["O", "4i", 0.3338, 0, 0.8706]], "relaxed_in": "r²SCAN", "starting_structure": "a measured one from the Crystallography Open Database"}, "ground_state": {"method": "r²SCAN", "program": "our DFT code", "energy_above_hull_meV_per_atom": 0, "magnetic_order": "none"}, "notes_on_the_results": {"notes": ["Aligned by the mean electrostatic potential, HSE06's valence-band top lies 0.65 eV below r²SCAN's, and its conduction-band bottom 0.52 eV above r²SCAN's, whose gap is 2.52 eV with the supercell's settings. Unless it is said below, a deep level stays put while those edges move, so its depth changes by that edge's shift.", "The level (+3/+1) takes more than one electron at once (negative U), and there the charge +2 lies 0.13 eV higher.", "At a charge of +3, it has 6 O at 1.69 to 2.42 Å, where Cd had 6 O at 2.23 to 2.30 Å, and lies 0.3 Å off the site. At a charge of +1, with two unpaired electrons and 67% of the atoms' spin on one V, it has 6 O at 1.93 to 2.06 Å, where Cd had 6 O at 2.23 to 2.30 Å. At a charge of 0, with three unpaired electrons and 54% of the atoms' spin on one V, it has 6 O at 1.98 to 2.07 Å, where Cd had 6 O at 2.23 to 2.30 Å.", "At a charge of +2 the defect can capture an electron from the conduction-band bottom, which frees 1.95 eV. The atoms then move, by 5.9 amu^½ Å in mass-weighted distance, and give 0.99 eV to phonons, so the emission peaks at 0.96 eV. Of that relaxation, 0.13 eV is the correction for the cell's size, mostly for the ions' polarisation beyond it. The motion and its forces are only those within the cell. By the forces that set off that motion, the phonons' mean energy is 25 meV, and so the Huang–Rhys factor is 40. That makes the band 0.37 eV wide at half its height in the cold, and 0.55 eV at 300 K. The two states' parabolas cross 0.23 eV up, which is the classical barrier to capture without light. Any error in HSE06's gap passes into these energies. This capture is at the level (+2/+1), 1.74 eV above the valence-band top and 1.95 eV below the conduction-band bottom. That isn't among the levels above, since the state at a charge of +2 misses being stable by 0.13 eV where it comes nearest. In that state, with one unpaired electron and 52% of the atoms' spin on two V, it has 6 O at 1.68 to 2.40 Å, where Cd had 6 O at 2.23 to 2.30 Å, and lies 0.3 Å off the site. Stiff modes rule the phonons' mean energy, so the Huang–Rhys factor is a lower bound. This isn't the light of a transition within V's own d or f shells, which wasn't calculated. The electron is taken from its band's edge, though by this method it first traps itself in this crystal, by 0.32 eV, which would lower the zero-phonon line by as much. In our tests in GaN, this method's emission peaks were 0.15 to 0.9 eV too low.", "These further numbers aren't settled. A state at a charge of −1 isn't counted, since a carrier is too loosely held for this method to be trusted on its energy. If it is counted, then by r²SCAN's own states, at +3, +2, +1, 0 and −1, (0/−1) lies 0.04 eV below the conduction-band bottom. A carrier in a wide orbital is counted from its band edge there, and moves with it from r²SCAN to HSE06. The energy of so spread an electron depends on the cell. At its one k-point, the perfect crystal's lowest empty level lies 0.00 eV above the conduction-band bottom.", "O₂ is taken as no richer than at 1000 K and 1 bar, and all else is at 0 K. With the Fermi level less than 2.01 eV above the valence-band top its energy is below zero, so it would form until it had pushed the Fermi level back.", "Another form of this crystal is 1 meV per atom lower, so this one may be unstable to a distortion that this supercell can't hold."], "on_the_method": {"known_error": "This sort of defect wasn't checked systematically, but donors' levels deeper than 0.1 eV were 0.4 eV from measured ones on average, and anion vacancies' 0.6 eV; formation energies were 0.5 eV off for Schottky and Frenkel pairs, nearly all in halides, and a like calculation of neutral oxygen vacancies was 0.8 eV off."}}, "run_times": {"this_property": ["Our DFT code, r²SCAN single point (9 atoms, 100 k-points): 6 s on 4 vCPUs (Intel Xeon 6975P-C).", "Our DFT code, HSE06 single point with band energies (9 atoms, 100 k-points, bands at 6 k-points): 36 s on 16 vCPUs (AMD EPYC).", "Our DFT code, r²SCAN single point with band energies (9 atoms, 225 k-points, bands at 4 k-points): 15 s on 4 vCPUs (Intel Xeon Platinum 8259CL).", "Our DFT code, r²SCAN DFPT Γ-point phonons, permittivity and Born charges with their ground state (9 atoms, 144 k-points, further k-points of its own for the field's response): 14 s on 16 vCPUs (AMD EPYC).", "pydefect, finite-size charge corrections, 36 runs: 2 to 6 s each on 4 vCPUs, summing to 93 s.", "Its runs, timed or not, include those on the perfect crystal, and any on an element, but not those behind its hull of competing phases."]}}